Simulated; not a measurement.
{"formula": "NaLiTi3O7", "space_group": "Fmmm", "property": "relaxed structure and formation energy", "method": {"name": "r²SCAN", "program": "dft", "known_error": "On oxides and halides in our tests, it missed measured formation enthalpies by 0.07 eV per atom and volumes by 1% on average. Its competing phases and elements may have used any of our builds. Put on one zero, their energies agreed within 0.13 meV per atom in nine of ten, but about one magnetic run in fifty ended in another state."}, "notes": ["A learned potential took the relaxation's first steps, and DFT finished it. No distortion of lower symmetry was looked for, except any that an order of spins or orbitals brings, so the crystal may be unstable against one.", "The hull is built from a list of measured and predicted phases of these elements, in the same method. Most of those were relaxed by a learned potential and then loosely by DFT, which in a few left the potential's cell as it was.", "In our tests the cohesive energies of 22 transition metals missed by 0.4 eV per atom on average, and a compound carries its elements' errors in proportion.", "A label such as Ti1 counts that element's sites, in the structure's order.", "The formation energy is relative to bcc Na, bcc Li, ω-Ti (lower in r²SCAN than its usual form) and O₂ molecules.", "The relaxed crystal is itself among the listed phases, one from the Materials Project.", "In a wide-gap oxide of Ti, V, Nb, Ta, Mo or W, the gap in r²SCAN is typically 0 to 15% below the measured edge of absorption, by our tests."], "values": {"formation_energy_eV_per_atom": -3.066, "energy_above_hull_meV_per_atom": 0, "cohesive_energy_eV_per_atom": 6.12, "band_gap_eV": 3.14, "gap_is_direct": false, "least_direct_gap_eV": 3.29, "density_g_per_cm3": 3.6, "volume_Å3_per_atom": 10.99, "magnetic_order": "none", "dimensions_of_bonding": 3, "is_polar": false, "nearest_neighbours_Å": {"Ti–O": 1.84, "Li–O": 2.0, "Na–O": 2.29}, "neighbours": {"Na": "11 O (1 at 2.29 and 10 at 2.77 to 2.93 Å) and 1 Na at 2.91 Å", "Li": "4 O (2 at 2.00 and 2 at 2.03 Å) [LiO₄ tetrahedron, angles 97 to 115°]", "Ti1 and Ti2": "6 O at 1.84 to 2.10 Å [TiO₆ octahedron, uneven bonds, angles 78 to 99°]", "O1": "2 Ti at 1.84 Å (152° apart) and 3 Na (1 at 2.29 and 2 at 2.89 Å)", "O2": "3 Ti (1 at 1.95 and 2 at 2.02 Å) and 2 Na at 2.93 Å", "O3": "3 Ti (2 at 1.95 and 1 at 2.10 Å) and 1 Li at 2.00 Å", "O4": "2 Ti at 1.92 Å, 1 Li at 2.03 Å and 2 Na at 2.77 Å"}, "shortest_distances_of_other_pairs_Å": {"Ti–Ti": 2.85, "Na–Ti": 3.26, "Li–Ti": 3.33, "Na–Li": 3.35, "Li–Li": 3.6}, "lowest_mixture_of_other_formulas": [{"formula": "Na2Ti6O13", "space_group": "C2/m", "share_of_atoms": 0.625, "formation_energy_eV_per_atom": -3.157, "structure_is_from": "the Materials Project"}, {"formula": "Li2TiO3", "space_group": "C2/c", "share_of_atoms": 0.25, "formation_energy_eV_per_atom": -2.871, "structure_is_from": "the Materials Project"}, {"formula": "Na4Ti5O12", "space_group": "P-3", "share_of_atoms": 0.125, "formation_energy_eV_per_atom": -2.984, "structure_is_from": "the Materials Project"}], "energy_above_that_mixture_meV_per_atom": -3}, "measured": ["Measured: density 3.577 g/cm³ (orthorhombic Fmmm, X-ray diffraction)."], "structure": {"cell": {"a": 5.714, "b": 11.212, "c": 16.467}, "sites": [["Na", "8h", 0, 0.1296, 0], ["Li", "8i", 0, 0, 0.1833], ["Ti", "8f", 0.25, 0.25, 0.25], ["Ti", "16m", 0, 0.1272, 0.3913], ["O", "8h", 0, 0.3334, 0], ["O", "16j", 0.25, 0.25, 0.1317], ["O", "16m", 0, 0.134, 0.2638], ["O", "16n", 0.2238, 0, 0.3938]], "relaxed_in": "r²SCAN", "before_relaxation": {"source": "a calculated one from the Materials Project", "space_group": "Fmmm", "cell": {"a": 5.77, "b": 11.335, "c": 16.64}, "sites": [["Na", "8h", 0, 0.1307, 0], ["Li", "8i", 0, 0, 0.1835], ["Ti", "8f", 0.25, 0.25, 0.25], ["Ti", "16m", 0, 0.127, 0.3911], ["O", "8h", 0, 0.3342, 0], ["O", "16j", 0.25, 0.25, 0.1317], ["O", "16m", 0, 0.1339, 0.264], ["O", "16n", 0.2238, 0, 0.3941]]}}, "notes_on_the_results": {"notes": ["Through its 11 O, Na shares faces with 3 Na and 6 Ti, edges with 2 Li, and corners with 2 Na and 8 Ti. Through its 4 O, Li shares edges with 2 Na, and corners with 10 Ti. Through its 6 O, Ti1 shares edges with 6 Ti, and corners with 4 Na and 4 Li. Through its 6 O, Ti2 shares faces with 3 Na, edges with 3 Ti, and corners with 2 Na, 3 Li and 3 Ti (Ti–O–Ti 152 to 158°).", "No other structure of this formula was found to lie lower.", "No moments survive from a start with parallel spins.", "The band gap is indirect, from the zone-boundary point k = (0, 1, 0) to Γ. The least direct gap lies at Γ. Here k is in the reciprocal axes of the conventional cell."]}, "run_times": {"relaxation_and_ground_state": ["The learned potential PET-MAD, first guess at the structure, which DFT may not use (24 atoms): 13 s on 4 vCPUs (AMD EPYC).", "r²SCAN single point, 2 runs (24 atoms): 13 s (32 k-points, spin-polarised) and 18 s (160 k-points) on 4 vCPUs (Intel Xeon 6975P-C).", "r²SCAN relaxation (24 atoms, 32 k-points, 7 steps): 23 s on 4 vCPUs (Intel Xeon Platinum 8488C).", "r²SCAN single point with band energies (24 atoms, 32 k-points, bands at 59 k-points): 6 s on 16 vCPUs (AMD EPYC).", "r²SCAN single point with band energies (24 atoms, 32 k-points, bands at 8 k-points): 8 s on 4 vCPUs (AMD EPYC).", "Together these used 6.6 vCPU-minutes."]}}